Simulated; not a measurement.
{"formula": "BaCa2SbAs", "space_group": "P4mm", "property": "second-order optical susceptibility", "method": {"name": "r²SCAN perturbation theory to third order, for the electrons at low frequency with the ions held, on the structure from r²SCAN+rVV10", "program": "The DFT code, with our own scripts for the figures over directions", "known_error": "In our tests on 17 crystals with gaps over 1.5 eV in r²SCAN, a main entry was typically 15% from the one measured with infrared light and at worst 3 times it, in NaNO₂, and small entries were far rougher."}, "notes": ["The response has local fields but no excitons, and keeps r²SCAN's own gap, which is about 2.0 eV on its k-mesh, though a mesh can miss the band edges.", "d is half of χ⁽²⁾, in Voigt's notation with x, y and z along a, b and c. Symmetry, and Kleinman's at low frequency, gives the entries that aren't listed, and all change sign in the inverted crystal.", "A powder's d is Kurtz and Perry's root mean square over orientations, which ignores phase matching. The largest d is a size, without its sign.", "The values leave out spin–orbit coupling.", "The remaining notes are on the crystal's structure and ground state.", "The gap in r²SCAN+rVV10 is typically 20 to 30% too narrow, by our tests."], "structure": {"cell": {"a": 5.238, "c": 7.179}, "sites": [["Ba", "1a", 0, 0, 0], ["Ca", "2c", 0.5, 0, 0.4251], ["Sb", "1b", 0.5, 0.5, 0.1576], ["As", "1a", 0, 0, 0.5666]], "relaxed_in": "r²SCAN+rVV10", "starting_structure": "a calculated one from the Alexandria database"}, "values": {"powder_d_pm_per_V": 21.1, "largest_d_with_pump_and_harmonic_polarised_alike_pm_per_V": 24.4, "light_polarised_for_that_d": "at θ = 56° from z, at any φ", "d_pm_per_V": {"d31": 22.2, "d33": -6.92}, "refractive_indices_for_light_polarised": {"across c": 2.522, "along c": 2.431}, "miller_ratio_pm_per_V": 0.149}, "ground_state": {"method": "r²SCAN+rVV10", "program": "dft", "energy_above_hull_meV_per_atom": 120, "magnetic_order": "none"}, "notes_on_the_results": {"notes": ["Miller's ratio is the powder's d over the cube of the mean linear susceptibility. The run bounds its own numerical error at 0.01 pm/V in an entry of d."]}, "run_times": {"this_property": ["r²SCAN DFPT Raman tensors and χ⁽²⁾ with their ground state (5 atoms, 100 k-points, 384-point k-mesh for the density and further k-points of its own for the field's response): 1.9 min on 16 vCPUs (Intel Xeon)."]}}